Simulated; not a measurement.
{"formula": "AgNb3VS8", "space_group": "R3m", "property": "relaxed structure and formation energy", "method": {"name": "r²SCAN+rVV10", "program": "dft", "known_error": "On layered crystals in our tests, it missed measured formation enthalpies by 0.08 eV per atom and volumes by 1.9% on average. Its competing phases and elements may have used any of our builds. Put on one zero, their energies agreed within 0.13 meV per atom in nine of ten, but about one magnetic run in fifty ended in another state."}, "notes": ["A learned potential took the relaxation's first steps, and DFT finished it. No distortion of lower symmetry was looked for, except any that an order of spins or orbitals brings, so the crystal may be unstable against one.", "The hull is built from a list of measured and predicted phases of these elements, in the same method. Most of those were relaxed by a learned potential and then loosely by DFT, which in a few left the potential's cell as it was.", "In our tests the cohesive energies of 22 transition metals missed by 0.4 eV per atom on average, and a compound carries its elements' errors in proportion.", "The states at the Fermi level are averaged over about 0.1 eV.", "A label such as Nb1 counts that element's sites, in the structure's order.", "The formation energy is relative to fcc Ag, bcc Nb, bcc V and orthorhombic S₈.", "Our list of phases has no other structure of this formula, so none was compared.", "Without a U, r²SCAN+rVV10 can turn an insulating sulfide or selenide with moments into a metal, as r²SCAN did GaV₄S₈ in our tests, though most such metals had no gap in HSE06 either.", "r²SCAN+rVV10 can give a metal moments that are too large, or that the real one lacks, and can choose the wrong order."], "caution": "Some of these results are doubtful; see the notes after them.", "structure": {"cell": {"a": 3.32, "c": 75.868}, "sites": [["Ag", "3a", 0, 0, 0], ["Nb", "3a", 0, 0, 0.0457], ["Nb", "3a", 0, 0, 0.5357], ["Nb", "3a", 0, 0, 0.6143], ["V", "3a", 0, 0, 0.1227], ["S", "3a", 0, 0, 0.1817], ["S", "3a", 0, 0, 0.223], ["S", "3a", 0, 0, 0.4371], ["S", "3a", 0, 0, 0.4751], ["S", "3a", 0, 0, 0.6913], ["S", "3a", 0, 0, 0.7325], ["S", "3a", 0, 0, 0.9275], ["S", "3a", 0, 0, 0.9683]], "relaxed_in": "r²SCAN+rVV10", "before_relaxation": {"source": "a calculated one, made by putting other elements into a structure from the Materials Project or the Crystallography Open Database and relaxing it with the learned potential PET-OMat", "space_group": "R3m", "cell": {"a": 3.332, "c": 82.338}, "sites": [["Ag", "3a", 0, 0, 0], ["Nb", "3a", 0, 0, 0.0428], ["Nb", "3a", 0, 0, 0.5407], ["Nb", "3a", 0, 0, 0.6181], ["V", "3a", 0, 0, 0.1209], ["S", "3a", 0, 0, 0.1882], ["S", "3a", 0, 0, 0.2264], ["S", "3a", 0, 0, 0.4366], ["S", "3a", 0, 0, 0.4719], ["S", "3a", 0, 0, 0.6899], ["S", "3a", 0, 0, 0.7283], ["S", "3a", 0, 0, 0.9325], ["S", "3a", 0, 0, 0.9706]]}}, "values": {"formation_energy_eV_per_atom": -1.087, "energy_above_hull_meV_per_atom": 46, "cohesive_energy_eV_per_atom": 5.17, "band_gap_eV": 0.0, "states_at_fermi_level_per_eV_per_atom": 0.36, "unenhanced_sommerfeld_coefficient_mJ_per_K2_per_mol_of_atoms": 0.86, "density_g_per_cm3": 4.77, "volume_Å3_per_atom": 18.57, "magnetic_order": "ferromagnetic", "kind_of_order_is_decided_in_this_method": false, "net_moment_μB_per_formula_unit": 2.0, "dimensions_of_bonding": 2, "is_polar": true, "nearest_neighbours_Å": {"Ag–S": 2.4, "V–S": 2.4, "Nb–S": 2.45}, "neighbours": {"Ag": "4 S (1 at 2.40 and 3 at 2.68 Å) [AgS₄, with angles of 77 and 134°]", "Nb1, Nb2 and Nb3": "6 S at 2.45 to 2.49 Å and 6 Nb at 3.32 Å [NbS₆ trigonal prism]", "V": "6 S at 2.40 Å and 6 V at 3.32 Å [VS₆ trigonal prism]", "S1 and S2": "3 Nb at 2.47 to 2.48 Å", "S3 and S4": "3 V at 2.40 Å", "S5": "3 Nb at 2.49 Å and 3 Ag at 2.68 Å", "S6 and S7": "3 Nb at 2.45 Å", "S8": "1 Ag at 2.40 Å and 3 Nb at 2.48 Å"}, "shortest_distances_of_other_pairs_Å": {"Ag–Ag": 3.32, "Ag–Nb": 3.47}, "lowest_mixture_of_other_formulas": [{"formula": "Nb4VS8", "space_group": "P6_3/mmc", "share_of_atoms": 0.472, "formation_energy_eV_per_atom": -1.393, "structure_is_from": "the Materials Project"}, {"formula": "AgNbS3", "space_group": "Cmcm", "share_of_atoms": 0.385, "formation_energy_eV_per_atom": -0.812, "structure_is_by_analogy": true}, {"formula": "V5S8", "space_group": "C2/m", "share_of_atoms": 0.083, "formation_energy_eV_per_atom": -1.218, "structure_is_from": "the Materials Project"}, {"formula": "NbVS5", "space_group": "P2_1/m", "share_of_atoms": 0.06, "formation_energy_eV_per_atom": -1.025, "structure_is_by_analogy": true}], "energy_above_that_mixture_meV_per_atom": 46}, "notes_on_the_results": {"notes": ["Another state ties with parallel spins, which are shown by convention.", "The crystal's relaxation moved far from the starting structure.", "Through its 4 S, Ag shares a face with 1 Nb, and corners with 6 Ag (Ag–S–Ag 77°) and 9 Nb. Through its 6 S, Nb1 shares a face with 1 Ag, edges with 6 Nb, and corners with 6 Ag. Through its 6 S, Nb2 shares edges with 6 Nb. Through its 6 S, Nb3 shares edges with 6 Nb, and corners with 3 Ag. Through its 6 S, V shares edges with 6 V.", "The strongest bonds, judged by their lengths, form layers, and the shortest contact between those is S–S at 3.45 Å.", "The magnetic order is undecided, since the lowest states are too close to rank with confidence.", "The Nb and V ions lie on a symmetry axis and, by a rough count from the net moment, may have their d level partly filled. Uniform strains that split it led to no clearly lower state, but no run started from a Jahn–Teller distortion that alternates from ion to ion. So r²SCAN+rVV10 could have missed a gap that needs such a distortion, or an order of the orbitals or charges."]}, "run_times": {"relaxation_and_ground_state": ["r²SCAN+rVV10 single point, 3 runs (13 atoms): from 16 s (256 k-points, light settings) to 22 s (49 k-points, spin-polarised) on 4 vCPUs (AMD EPYC), summing to 54 s.", "r²SCAN+rVV10 single point, 23 runs (spin-polarised, light settings): from 9 s (13 atoms, 200 k-points) to 90 s (26 atoms, 196 k-points) on 16 vCPUs (AMD EPYC), summing to 14 min.", "r²SCAN+rVV10 single point, 2 runs (52 atoms, 400 k-points, spin-polarised, light settings): 5.5 to 6.7 min each on 32 vCPUs (AMD EPYC).", "r²SCAN+rVV10 relaxation, 6 runs (spin-polarised): from 22 s (13 atoms, 196 k-points, 4 steps) to 98 s (26 atoms, 256 k-points, 5 steps) on 16 vCPUs (AMD EPYC), summing to 4.5 min.", "r²SCAN+rVV10 single point with band energies (13 atoms, 512 k-points, bands at 114 k-points, spin-polarised): 34 s on 16 vCPUs (AMD EPYC).", "Together these used 12 vCPU-hours."]}}